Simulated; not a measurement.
{"formula": "MgB7", "space_group": "Imma", "property": "elastic stiffness", "method": {"name": "r²SCAN, from the stresses under strains of about 1% with the atoms relaxed, at 0 K", "program": "dft", "known_error": "In our tests of r²SCAN on semiconductors and insulators without moments, the bulk modulus was typically 6% from the measured one (167 crystals), and the shear modulus 4%, mostly too high (57)."}, "notes": ["The constants are the independent ones, in Voigt's notation, with x along a and y in the plane of a and b.", "The first three moduli are a polycrystal's, as Hill's means of Reuss's and Voigt's bounds, and they give the sound speeds and the Debye temperature. The hydrostatic bulk modulus is a single crystal's, in the limit of zero pressure. The minimum conductivity is Cahill's estimate of what vibrations alone would carry in the same solid fully disordered, at high temperature, and isn't the crystal's.", "An elastically stable crystal can still have unstable vibrations.", "The remaining notes are on the crystal's structure and ground state.", "The gap in r²SCAN is typically 20 to 30% too narrow, by our tests."], "values": {"bulk_modulus_GPa": 190, "shear_modulus_GPa": 195, "young_modulus_GPa": 436, "poisson_ratio": 0.12, "elastically_stable": true, "elastic_constants_GPa": {"C11": 530, "C12": 37.1, "C13": 89.4, "C22": 413, "C23": 44.8, "C33": 442, "C44": 153, "C55": 240, "C66": 189}, "density_g_per_cm3": 2.64, "hydrostatic_bulk_modulus_GPa": 189, "bulk_modulus_bounds_GPa": [189, 192], "shear_modulus_bounds_GPa": [192, 197], "universal_anisotropy_index": 0.15, "bulk_over_shear_modulus": 0.98, "young_moduli_along_x_y_z_GPa": [510, 407, 423], "linear_compressibilities_along_x_y_z_per_TPa": [1.44, 2.1, 1.76], "longitudinal_sound_speed_km_per_s": 13.1, "transverse_sound_speed_km_per_s": 8.59, "mean_sound_speed_km_per_s": 9.41, "debye_temperature_K": 1408, "minimum_lattice_thermal_conductivity_W_per_m_K": 4.3}, "measured": ["Measured: density 2.59 g/cm³ (MgAlB14 type, powder)."], "structure": {"cell": {"a": 5.957, "b": 10.436, "c": 8.1}, "sites": [["Mg", "4c", 0.25, 0.25, 0.25], ["Mg", "4e", 0, 0.25, 0.6348], ["B", "8h", 0, 0.0825, 0.1761], ["B", "8h", 0, 0.1411, 0.3843], ["B", "8h", 0, 0.1662, 0.9755], ["B", "16j", 0.1557, 0.0637, 0.8368], ["B", "16j", 0.2468, 0.078, 0.0447]], "relaxed_in": "r²SCAN", "starting_structure": "a measured one from the Crystallography Open Database"}, "ground_state": {"method": "r²SCAN", "program": "dft", "energy_above_hull_meV_per_atom": 0, "magnetic_order": "none"}, "run_times": {"this_property": ["r²SCAN relaxation in a fixed cell for the elastic constants, 7 runs (32 atoms, 75 k-points): from 6 s (1 step) to 39 s (5 steps) on 16 vCPUs, summing to 2.1 min."]}}